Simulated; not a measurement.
{"formula": "Zn2FeWO6", "space_group": "P1", "property": "Bader charges", "method": {"name": "r²SCAN+U (U = 2.5 eV on Fe and 3 eV on W), with Bader's analysis of the density", "program": "our DFT code", "known_error": "In our tests on over 100 crystals, our DFT code's and VASP's mean charges of an element differed by 0.01 e in the median, and by about 0.3 e at most, in perchlorates, where our DFT code's match a calculation with all the electrons."}, "notes": ["Sites are numbered by element in the order of the structure's list, and are given only where an element's atoms differ by 0.05 e or more.", "A Bader charge is not an oxidation state: in a salt it's usually smaller, and in an alloy it also counts how the atoms share the space.", "Our own script averages the atoms' charges, and gives any maximum of the density on a bond between two like atoms of a non-metal or metalloid to those atoms.", "The values leave out spin–orbit coupling.", "The remaining notes are on the crystal's structure and ground state.", "In our tests on oxides, the gap in r²SCAN with a U missed measured ones by 0.5 eV on average, and was about as often too wide as too narrow.", "r²SCAN+U can choose the wrong magnetic order, or give one to a crystal that really has none."], "values": {"mean_charges_e": {"Zn": 1.37, "Fe": 1.53, "W": 3.2, "O": -1.24}, "charges_of_unlike_sites_e": {"Zn1": 1.33, "Zn2": 1.4, "O1": -1.28, "O2": -1.29, "O3": -1.2, "O4": -1.27, "O5": -1.22, "O6": -1.2}, "mean_basin_volumes_Å3": {"Zn": 9.5, "Fe": 9.4, "W": 8.6, "O": 12.0}}, "structure": {"cell": {"a": 5.173, "b": 5.198, "c": 5.505, "alpha": 91.32, "beta": 117.14, "gamma": 119.27}, "sites": [["Zn", "1a", 0, 0, 0], ["Zn", "1a", 0.0673, 0.534, 0.6097], ["Fe", "1a", 0.485, 0.2409, 0.736], ["W", "1a", 0.4946, 0.748, 0.2449], ["O", "1a", 0.0117, 0.6405, 0.9567], ["O", "1a", 0.3155, 0.3617, 0.9542], ["O", "1a", 0.3262, 0.4987, 0.4425], ["O", "1a", 0.5921, 0.9462, 0.965], ["O", "1a", 0.6052, 0.113, 0.4529], ["O", "1a", 0.9393, 0.8259, 0.4436]], "relaxed_in": "r²SCAN+U (U = 2.5 eV on Fe and 3 eV on W)", "starting_structure": "a calculated one from the Alexandria database"}, "ground_state": {"method": "r²SCAN+U", "program": "our DFT code", "energy_above_hull_meV_per_atom": 64, "magnetic_order": "antiferromagnetic"}, "run_times": {"this_property": ["Our DFT code, r²SCAN+U single point with Bader charges (20 atoms, 196 k-points, spin-polarised): 74 s on 16 vCPUs (AMD EPYC)."]}}